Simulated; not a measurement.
{"formula": "Au3ScO6", "space_group": "P-1", "property": "Seebeck coefficient against doping and temperature", "of": {"carriers": "holes"}, "method": {"name": "Boltzmann equation at a constant relaxation time, on HSE06's bands with spin–orbit coupling, as our own script fitted them to its levels and r²SCAN's", "program": "The DFT code and BoltzTraP2 26.3.1", "known_error": "In our only tests with gaps over 1 eV in r²SCAN, on three oxides and TiCoSb, whose gaps reach 2.2 eV, it fell short of all 14 measured coefficients, typically by a third."}, "notes": ["BoltzTraP2 interpolated the bands from 423 k-points that symmetry leaves distinct, and misses further points near the edges by about 1 meV.", "Each mass is that of one parabolic band with as many holes and the same conductivity or Seebeck coefficient.", "The values without an axis are for grains of all orientations side by side. In so low a symmetry the axes are the conductivity's principal ones, which are found anew at each doping and temperature.", "While one sign of carrier conducts, the coefficient depends on how the relaxation time changes with energy, and not on its length. The second set of values has scattering in proportion to the density of states, which in doped crystals missed measurements by more, nearly always falling short, and sometimes had the wrong sign.", "Doping only moves the Fermi level in the static crystal's bands, which is crude at 10²¹ per cm³. Phonon drag and polarons are left out, and whether the crystal can be so doped or so heated isn't calculated.", "The remaining notes are on the crystal's structure and ground state.", "In our tests on compounds of Rh, Ir, Pd, Pt or Au with oxygen or a halogen, the gap in r²SCAN was typically 30 to 50% narrower than HSE06's, which may itself be too wide."], "structure": {"cell": {"a": 4.367, "b": 5.727, "c": 5.832, "alpha": 67.9, "beta": 87.1, "gamma": 90.82}, "sites": [["Au", "1a", 0, 0, 0], ["Au", "1e", 0.5, 0.5, 0], ["Au", "1f", 0.5, 0, 0.5], ["Sc", "1g", 0, 0.5, 0.5], ["O", "2i", 0.1793, 0.1435, 0.6517], ["O", "2i", 0.2393, 0.6884, 0.154], ["O", "2i", 0.3172, 0.6549, 0.6745]], "relaxed_in": "r²SCAN", "starting_structure": "a guess, made by putting other elements into another crystal's structure, and relaxing or resizing it with learned potentials"}, "values": {"net_doping_per_cm3": [1e+18, 1e+19, 1e+20, 1e+21], "seebeck_coefficient_microvolt_per_K": {"300 K": [586, 389, 202, 90], "600 K": [707, 509, 316, 156], "900 K": [774, 576, 380, 196]}, "seebeck_coefficient_with_scattering_by_density_of_states_microvolt_per_K": {"300 K": [527, 330, 147, 10], "600 K": [619, 421, 227, 60], "900 K": [683, 484, 288, 109]}, "seebeck_coefficient_by_axis_microvolt_per_K": {"best conducting": {"300 K": [594, 397, 211, 109], "600 K": [730, 532, 339, 176], "900 K": [794, 596, 399, 212]}, "second": {"300 K": [576, 379, 191, 66], "600 K": [682, 484, 291, 131], "900 K": [753, 555, 359, 182]}, "third": {"300 K": [585, 388, 200, 70], "600 K": [688, 490, 295, 126], "900 K": [744, 546, 349, 162]}}, "conductivity_over_relaxation_time_1e18_per_ohm_m_s": {"300 K": [0.014, 0.14, 1.3, 12], "600 K": [0.012, 0.12, 1.2, 10], "900 K": [0.0097, 0.097, 0.96, 8.6]}, "conductivity_over_relaxation_time_by_axis_1e18_per_ohm_m_s": {"best conducting": {"300 K": [0.018, 0.18, 1.8, 19], "600 K": [0.018, 0.18, 1.8, 18], "900 K": [0.016, 0.16, 1.6, 15]}, "second": {"300 K": [0.014, 0.14, 1.4, 9.7], "600 K": [0.011, 0.11, 1.0, 7.9], "900 K": [0.0078, 0.078, 0.76, 6.4]}, "third": {"300 K": [0.0088, 0.087, 0.86, 6.8], "600 K": [0.007, 0.07, 0.68, 5.4], "900 K": [0.0051, 0.051, 0.5, 4.1]}}, "fermi_level_below_the_valence_band_top_eV": {"300 K": [-0.11, -0.05, 0.02, 0.15], "600 K": [-0.29, -0.17, -0.04, 0.11], "900 K": [-0.5, -0.32, -0.14, 0.06]}, "conductivity_mass_in_electron_masses": {"300 K": [2.0, 2.0, 2.1, 2.4], "600 K": [2.4, 2.4, 2.4, 2.7], "900 K": [2.9, 2.9, 2.9, 3.3]}, "seebeck_mass_in_electron_masses": {"300 K": [2.1, 2.1, 2.1, 3.2], "600 K": [2.6, 2.6, 2.7, 3.2], "900 K": [2.9, 2.9, 3.0, 3.1]}, "highest_power_factor_over_relaxation_time_1e10_W_per_m_K2_s": {"300 K": 9.4, "600 K": 25, "900 K": 33}, "doping_at_that_power_factor_per_cm3": {"300 K": 1e+21, "600 K": 1e+21, "900 K": 1e+21}, "seebeck_coefficient_at_that_power_factor_microvolt_per_K": {"300 K": 90, "600 K": 156, "900 K": 196}, "with_a_coefficient_of_at_least_100_microvolt_per_K": {"highest_power_factor_over_relaxation_time_1e10_W_per_m_K2_s": {"300 K": 7.5}, "doping_at_that_power_factor_per_cm3": {"300 K": 6e+20}, "seebeck_coefficient_at_that_power_factor_microvolt_per_K": {"300 K": 100}}, "gap_of_these_bands_eV": 2.52}, "ground_state": {"method": "r²SCAN", "program": "dft", "energy_above_hull_meV_per_atom": 0, "magnetic_order": "none"}, "notes_on_the_results": {"notes": ["The bands are r²SCAN's, corrected by a fit to HSE06's own levels at 49 k-points. Near the edges the fit misses a point that is left out of it by about 3 meV, on average.", "The bands have a gap of 2.52 eV, against a gap of 1.26 eV in r²SCAN with spin–orbit coupling.", "Within 0.3 eV of their top, the valence bands have maxima at the zone-boundary point k = (0.5, 0.5, 0.5) (one valley), at the zone-boundary point k = (0, 0.5, 0) (one valley, 0.17 eV lower) and at the zone-boundary point k = (0, 0, 0.5) (one valley, 0.22 eV lower). Here k is in the reciprocal axes of the conventional cell. Valleys with a barrier of under 15 meV between them count as one.", "The highest power factor is sought among the dopings of 10¹⁷ to 10²¹ per cm³ that give the coefficient the carriers' own sign, and leave the Fermi level within 0.5 eV of the gap. At 300, 600 and 900 K it is still rising at one of those limits. At 300 K its coefficient is under 100 μV/K in size, so the carriers' own conduction of heat would leave a poor thermoelectric."]}, "run_times": {"this_property": ["r²SCAN+SOC single point with band energies, 7 runs (10 atoms, 72 k-points): from 13 s (bands at 33 k-points) to 22 s (bands at 99 k-points) on 16 vCPUs, summing to 1.9 min.", "Gaussian-process model of a hybrid's correction to the bands, 3 runs: 1 to 2 s each on 4 vCPUs (AMD EPYC), summing to 5 s.", "HSE06+SOC single point with band energies, 2 runs (10 atoms, 36 k-points, light settings): 46 s (bands at 18 k-points) and 58 s (bands at 12 k-points) on 16 vCPUs (AMD EPYC).", "BoltzTraP2, band interpolation and Boltzmann transport (10 atoms, 6 bands, 423 irreducible k-points): 6 s on 4 vCPUs (AMD EPYC).", "BoltzTraP2, band interpolation and search for valleys (10 atoms, 6 bands, 423 irreducible k-points): 3 s on 4 vCPUs (AMD EPYC).", "Together these used 59 vCPU-minutes."]}}